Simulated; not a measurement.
{"property": "binding of a point defect to a dislocation", "host": "SiC", "host_structure": "zinc-blende", "dislocation": "Lomer edge dislocation", "burgers_vector": "1/2⟨110⟩, 3.08 Å long", "line": "⟨110⟩", "glide_plane": "{001}", "core": "Si core", "form": "5/7 ring (rings as seen along the line)", "defect": "In in place of Si", "series": ["Substitutes for Si, and its vacancy, at the Lomer edge dislocation (Si core) in 3C-SiC, by defect", "In in place of Si at the dislocations of 3C-SiC, by dislocation"], "definition": "The defect's energy in the perfect crystal less that at its best place found at the core, each over the same cell without it, so that a positive value means attraction. The defect is defined by the atoms added and removed, and may take any shape. The main value has the Fermi level at the middle of each method's own gap, and on each side the charge that HSE06 makes stable there, among those found. The cores' own bands keep their filling.", "cell": "A periodic cell of 560 atoms, 12.3 Å long along the line, has two straight dislocations of opposite sign. Each lies 15 Å from the nearest other, and the cell was strained to cancel its mean stress, except along the line. The two cores are chemically unlike. One dislocation takes the defect.", "method": "Plane-wave PAW DFT in our DFT code, at 0 K, with no vibrations or spin–orbit coupling. Every run has a cutoff of 330 eV (the middle of its fade, and below the program's default for many elements) and Gaussian smearing of 0.01 eV. r²SCAN relaxed the structures, at its own lattice. The values in HSE06 and a dielectric-dependent r²SCAN hybrid (15.3% exact exchange, which is 1/ε∞ in r²SCAN) are single points on those. Each supercell's energy follows our DFT code's search for lower electronic states, magnetic ones included. The reference is a perfect supercell of 576 atoms with the same length along the line. Forces are under 0.02 eV/Å, at the k-point (¼, ¼, ¼). Charged cells have Kumagai and Oba's correction, with r²SCAN's static permittivity (a mean of 9.8), and the two cells are aligned by the potential at the atoms farthest from the cores. A charge counts only where our own test finds its carriers bound to the defect, and not spread through the cell or along a core. A carrier that only a hybrid's own relaxation would trap is missed.", "search": "At the core the learned potential PET-MAD made 53 relaxations, from unlike sites and from random leaps. At each charge of the main search another learned potential relaxed 30 starts. DFT relaxed 9 structures: the lowest of those and some sites picked for their strain or bonding, and at other charges its own lowest and some with a bond opened. The perfect crystal was searched likewise, with 6 in DFT.", "known_errors": "This kind of calculation missed its small check against measurements. In Si, r²SCAN binds neutral O 44% and neutral B 90% more strongly than measured, and neutral Au 53% more weakly, though measurements average over sites. A weaker check of sites, mostly against images of nitride alloys, passed with 9 of 10: in eight cases in GaN, AlN and diamond (four from one experiment) r²SCAN puts the solute on the observed side of the core, as its size alone would, and in GaN it picks the dislocation that gathers more Al, but not the one that gathers more Mg. Binding energies in other hosts, and the charge levels, are unchecked. In 15 repeats, a cell with 1.8 times the atoms changed r²SCAN's binding by 0.025 eV (3%) on average, and by up to 0.08 eV (20%) for a charged dopant in GaAs. In 5, a longer line changed it by 0.016 eV (1%) on average. In 29 random cases, two searches from different seeds, one twice as wide and neither with exchanges of atoms, gave main values within 0.05 eV in 25. For a vacancy and an interstitial in SiC they differed by 0.6 and 0.7 eV (19 and 66%). In 6 cases the energy at some charge differed by over 0.1 eV, so the other charges and the levels are less sure. On 67 bindings in 14 semiconductors, r²SCAN in VASP differed by 0.024 eV (2%) on average, and at most by 0.18 eV (43%), for Cu in InP. That leaves out five in which VASP ended in another spin state, and those in which it gave no value. In 58 tests of r²SCAN, PBEsol and RPBE on small cells, these settings gave forces within 0.5% of those at 600 eV with the default cores.", "doubts": ["Some of these results are doubtful; see the notes after them."], "charge": {"at_the_core": -1, "in_the_perfect_crystal": -1}, "binding_energy_eV": {"r²SCAN": 1.75, "HSE06": 1.74, "dielectric-dependent r²SCAN hybrid": 1.77}, "agreement": "All find attraction. They span 0.03 eV, or 2% of their mean size.", "by_charge": {"+3": {"r²SCAN at the core": "not calculated", "r²SCAN in the perfect crystal": "leaves holes in a band"}, "+1": {"r²SCAN at the core": "leaves holes in a band", "r²SCAN in the perfect crystal": "4 C at 2.11–2.15 Å, 2.0 μB"}, "0": {"r²SCAN at the core": "4 C at 2.19–2.31 Å, 1.0 μB", "r²SCAN in the perfect crystal": "4 C at 2.11–2.18 Å, 1.0 μB", "binding_eV": {"r²SCAN": 1.99, "HSE06": 2.03}}, "−1": {"r²SCAN at the core": "4 C at 2.19–2.28 Å, 0.0 μB", "r²SCAN in the perfect crystal": "4 C at 2.12–2.13 Å, 0.0 μB", "binding_eV": {"r²SCAN": 1.75, "HSE06": 1.74}}}, "charge_levels": {"about": "Transitions between the charges that count, in eV above the perfect crystal's valence edge, so with no shallow, hydrogen-like ones. HSE06 has only the charges that r²SCAN makes stable in or near its gap, at the core or in the crystal. The core's are given only within the window in which the clean core stays neutral, as judged by the clean array's bands and by opening a bond to trap two carriers.", "r²SCAN": {"crystal's_gap": 1.72, "in_the_perfect_crystal": {"0/−1": 0.29}, "window": [0.34, 1.66], "at_the_core": {"0/−1": 0.54}, "binding_eV_with_the_Fermi_level_at_the_window's_ends": [1.94, 1.75]}, "HSE06": {"crystal's_gap": 2.23, "in_the_perfect_crystal": {"+1/0": 0.03, "0/−1": 0.47}, "window": [0.34, 2.18], "at_the_core": {"0/−1": 0.76}, "binding_eV_with_the_Fermi_level_at_the_window's_ends": [2.03, 1.74]}}, "by_place": {"about": "r²SCAN's binding at each unlike place that it relaxed, with the charge −1 there and in the perfect crystal. ", "columns": ["x from the core's middle (Å)", "y", "the clean site's volume (% over the crystal's)", "nearest atoms", "binding (eV)"], "rows": [[-1.8, 0.3, 14.5, "4 C at 2.19–2.28 Å", 1.75], [0.0, 2.4, 12.6, "4 C at 2.21–2.23 Å", 1.63], [-7.8, 4.9, 0.0, "4 C at 2.11–2.14 Å", 0.01, "between the dislocations"], [-1.0, -2.0, 13.5, "3 C + 1 Si at 2.05–2.35 Å", -0.61], [0.0, -4.4, -11.1, "4 C at 2.06–2.08 Å", -1.89]]}, "structures_in_r²SCAN": {"about": "Of the main states. Atoms are given in Å from the guest, with z along the line, and at the core y normal to {001}. The crystal's nearest neighbours are 1.89 Å apart. A Löwdin charge depends on its basis, and suits only a comparison of the two places.", "clean_core": {"period_ang": 3.08, "in_6.16_ang_of_line": {"rings_of_3_4_5_or_7_atoms": {"5": 4, "7": 4}, "atoms_without_their_four_usual_neighbours": {"Si bonded to 3 C and 1 Si": 4}}, "shortest_and_longest_bonds_ang": {"Si–C": [1.8, 2.18], "Si–Si": [2.3, 2.3]}, "least_and_greatest_bond_angle_deg": [97, 129]}, "at_the_core": {"ang_from_the_core's_middle": 1.8, "side": "level with its middle", "clean_site's_Voronoi_volume_percent_over_the_crystal's": 14.5, "clean_site's_neighbours": {"C": 4}, "electron's_potential_energy_at_the_clean_site_over_the_far_atoms'_eV": -0.41, "nearest_atoms": "4 C at 2.19–2.28 Å", "ang_off_its_site": 0.21, "host_atoms_that_moved_over_0.3_bonds": 0, "Lowdin_charge_e": 0.64, "moment_added_to_the_cell_muB": 0.0, "charge_correction_eV": 0.09, "atoms": ["In 0.00 0.00 0.00", "C -0.63 -1.24 1.69", "C -0.63 -1.24 -1.69", "C -1.82 1.25 0.00", "C 2.04 1.02 0.00", "Si 0.56 -2.56 1.57", "Si 0.56 -2.56 -1.57", "Si -0.27 -0.11 -3.10", "Si -0.27 -0.11 3.10", "Si -1.57 2.26 -1.53", "Si -1.57 2.26 1.53", "Si 1.83 2.11 -1.54", "Si 1.83 2.11 1.54"]}, "in_the_perfect_crystal": {"nearest_atoms": "4 C at 2.12–2.13 Å", "ang_off_its_site": 0.0, "host_atoms_that_moved_over_0.3_bonds": 0, "Lowdin_charge_e": 0.66, "moment_added_to_the_cell_muB": 0.0, "charge_correction_eV": 0.1, "atoms": ["In 0.00 0.00 0.00", "C 1.01 -0.71 1.73", "C 1.01 -0.71 -1.73", "C 0.00 2.13 0.00", "C -2.00 -0.71 0.00", "Si 0.02 -0.01 3.11", "Si 0.02 -0.01 -3.11", "Si -2.71 -0.01 1.54", "Si -0.89 2.56 1.54", "Si -2.71 -0.01 -1.54", "Si -0.89 2.56 -1.54", "Si -1.81 -2.53 0.00", "Si 1.78 2.56 0.00", "Si 2.69 -0.02 1.57", "Si 0.91 -2.53 1.57", "Si 2.69 -0.02 -1.57", "Si 0.91 -2.53 -1.57"]}}, "notes_on_the_results": {"doubts": ["So whatever happens over about 5 Å from a core may owe more to the cell than to a lone dislocation."]}, "run_times": ["r²SCAN relaxation of the host alone in the dipole's cell, with a search for lower electronic states, in our DFT code (560 atoms): 261 s on 16 vCPUs (AMD EPYC).", "a search of a defect's sites and shapes, with the learned potential PET-MAD, 2 runs (560 to 576 atoms): 206 to 238 s each on 16 vCPUs (AMD EPYC, Intel Xeon).", "r²SCAN relaxation of the defect in the dipole's cell, with a search for lower electronic states, in our DFT code, 9 runs (560 atoms): 18 to 82 s each on one H100.", "relaxations with a learned potential, and not DFT, 7 runs (560 to 576 atoms): 3 to 7 s each on one shared H100.", "HSE06 single point of the defect in the dipole's cell, with a search for lower electronic states, in our DFT code, 2 runs (560 atoms): 29 to 31 s each on one H100.", "HSE06 single point of the host alone in the dipole's cell, with a search for lower electronic states, in our DFT code (560 atoms): 32 s on one H100.", "r²SCAN relaxation of carriers that the clean core traps, in the dipole's cell, with a search for lower electronic states, in our DFT code, 2 runs (560 atoms): 277 to 365 s each on 16 vCPUs (AMD EPYC).", "dielectric-dependent r²SCAN hybrid single point of the defect in the dipole's cell, with a search for lower electronic states, in our DFT code (560 atoms): 40 s on one H100.", "dielectric-dependent r²SCAN hybrid single point of the host alone in the dipole's cell, with a search for lower electronic states, in our DFT code (560 atoms): 39 s on one H200.", "r²SCAN relaxation of the host alone in the perfect supercell, with a search for lower electronic states, in our DFT code (576 atoms): 245 s on 16 vCPUs (AMD EPYC).", "r²SCAN relaxation of the defect in the perfect supercell, with a search for lower electronic states, in our DFT code, 6 runs (576 atoms): 18 to 119 s each on one H100.", "HSE06 single point of the defect in the perfect supercell, with a search for lower electronic states, in our DFT code, 3 runs (576 atoms): 31 to 40 s each on one H100.", "HSE06 single point of the host alone in the perfect supercell, with a search for lower electronic states, in our DFT code (576 atoms): 29 s on one H200.", "dielectric-dependent r²SCAN hybrid single point of the defect in the perfect supercell, with a search for lower electronic states, in our DFT code (576 atoms): 39 s on one H100.", "dielectric-dependent r²SCAN hybrid single point of the host alone in the perfect supercell, with a search for lower electronic states, in our DFT code (576 atoms): 36 s on one H200."]}